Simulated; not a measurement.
{"formula": "AgBi5Se8", "space_group": "F-43m", "property": "dielectric response", "method": {"name": "r²SCAN perturbation theory for the field, and r²SCAN+rVV10 finite displacements for the vibrations, at 0 K", "program": "dft", "known_error": "In our tests of r²SCAN on salts of Pb or Bi, without spin–orbit coupling, the static permittivity was typically 17% from the measured one and up to 68% (12 crystals), and the electronic permittivity was typically 26% too low where it was over 10 (6 crystals)."}, "notes": ["The indices and the reflectance, at normal incidence, hold well below the gap and above the vibrations, and the polarisability is by Clausius and Mossotti's relation.", "Tensors have x along a and y in the plane of a and b, and a Born tensor is that of the atom at its site's listed position, with a row for each direction of the field. An element's sites are numbered in the structure's order.", "The listed frequencies are harmonic, at Γ and transverse, with each degenerate set given once. Stability away from Γ wasn't calculated.", "The static permittivity is for a cell that keeps its shape, so it leaves out any part from a piezoelectric strain.", "The remaining notes are on the crystal's structure and ground state.", "r²SCAN+rVV10 puts Cu's and Ag's filled d levels too high, so such a compound's gap is typically 0.6 to 1.1 eV too narrow, and can close.", "With spin–orbit coupling a gap in r²SCAN+rVV10 is usually too narrow, so it needn't be nearer the real one than the gap without."], "caution": "Some of these results are doubtful; see the notes after them.", "structure": {"cell": {"a": 12.026}, "sites": [["Ag", "4a", 0, 0, 0], ["Bi", "4c", 0.25, 0.25, 0.25], ["Bi", "16e", 0.6299, 0.6299, 0.6299], ["Se", "16e", 0.3832, 0.3832, 0.3832], ["Se", "16e", 0.8711, 0.8711, 0.8711]], "relaxed_in": "r²SCAN+rVV10", "starting_structure": "a calculated one from the Alexandria database"}, "values": {"static_permittivity": 24.8, "electronic_permittivity": 11.5, "ionic_permittivity": 13.3, "refractive_index": 3.4, "principal_refractive_indices": [3.395, 3.395, 3.395], "birefringence": 0.0, "reflectance_below_the_gap": 0.297, "electronic_polarisability_Å3_per_formula_unit": 80.8, "static_permittivity_tensor": [[24.8, 0, 0], [0, 24.8, 0], [0, 0, 24.8]], "electronic_permittivity_tensor": [[11.5, 0, 0], [0, 11.5, 0], [0, 0, 11.5]], "born_charges_e": [{"site": "Ag", "mean": 1.6}, {"site": "Bi1", "mean": 3.38}, {"site": "Bi2", "mean": 4.54, "tensor": [[4.54, 1.06, 1.06], [1.06, 4.54, 1.06], [1.06, 1.06, 4.54]]}, {"site": "Se1", "mean": -3.13, "tensor": [[-3.13, -0.58, -0.58], [-0.58, -3.13, -0.58], [-0.58, -0.58, -3.13]]}, {"site": "Se2", "mean": -2.65, "tensor": [[-2.65, 0.19, 0.19], [0.19, -2.65, 0.19], [0.19, 0.19, -2.65]]}], "infrared_active_frequencies_cm-1": [38, 62, 87, 105, 137, 153, 171], "permittivity_that_each_adds": [0.4, 0.18, 8.37, 0.46, 0.12, 3.72, 0.02], "other_optical_frequencies_cm-1": [27, 46, 86, 91, 108, 120, 128, 172, 191], "highest_polar_longitudinal_frequency_cm-1": 183}, "ground_state": {"method": "r²SCAN+rVV10", "program": "dft", "energy_above_hull_meV_per_atom": 69, "magnetic_order": "none"}, "notes_on_the_results": {"notes": ["Of the 13.3 that the ions add to the mean permittivity, 8.37 comes from the vibration at 87 cm⁻¹ (kinetic energy 63% Se and 37% Bi) and 3.72 from that at 153 cm⁻¹ (71% Se and 29% Bi). The lowest vibration that adds 0.1 or more is at 38 cm⁻¹ (57% Bi, 28% Se and 14% Ag), and adds 0.40. The polar vibrations' mean frequency, weighted by what each adds and taken over inverse squares, is 90 cm⁻¹.", "The lowest optical vibration's kinetic energy is 77% Bi and 23% Se, and the highest one's 98% Se.", "With so narrow a gap the electronic permittivity can be far off."]}, "run_times": {"this_property": ["r²SCAN+rVV10 finite-difference Γ-point phonons with their ground state (14 atoms, 4×4×4 k-mesh): 4.0 min on 4 vCPUs (Intel Xeon 6975P-C).", "r²SCAN DFPT permittivity and Born charges with their ground state (14 atoms, 4×4×4 k-mesh, further k-points of its own for the field's response): 20 s on 16 vCPUs (AMD EPYC).", "Together these used 21 vCPU-minutes."]}}